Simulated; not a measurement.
{"material": "P6₃/mmc VP(10-10) on Fm-3m ErAs(100)", "family": "joints between two conductors", "design": {"substrate": "ErAs", "film": "VP", "fit": 1}, "method": "One abrupt interface between two stoichiometric slabs in vacuum, at 0 K, with the film strained to the substrate. Indices are on the axes of each space group's standard setting. Each crystal was relaxed beforehand in r²SCAN+rVV10 in VASP. The learned potential PET-MAD ranked its faces and endings, and with D3 chose the arrangement, and but for magnetic metals and some other magnets set the film's thinning and inner displacements and each slab's far face, which DFT holds as they are. r²SCAN+rVV10 in our DFT code (PAW, 480 eV, dipole correction) relaxed up to 6 Å on each side of the interface, and the same atoms of each slab alone, for up to three pairs of endings. The values are those of the pair with the highest work of separation less the cost of its two cuts, which is the potential's less what the bare slabs gain in DFT.", "check_against_measurements": {"summary": "The works were compared with published values for 30 pairs. The 6 pairs of solid elements, whose values rest on estimated surface energies, were 0.27 J/m² off (root mean square), but the 24 of a metal on a carbide, nitride or boride, mostly measured as liquid drops and then raised by 28% (the median by which the solid metals' calculated surface energies exceed their liquids' measured surface tensions), were 1.3 J/m² too high on average, and their differences hardly beat predicting none (1.15 against 1.26 J/m²). The work functions of 41 faces, nearly all of elements, were 0.31 eV off, and 0.11 eV too low on average. Works between other compounds, and the distance, are unchecked. About a fifth of the library was added after this comparison: most of its magnets, ordered alloys and semimetals, every crystal of over 24 atoms, and those with Pr, Nd or a noble gas.", "properties": {"work of separation": {"bar": "missed, with an error in a change of 1.18 J/m², against a bar of 0.45 and 1.44 for predicting no change", "least_change_taken_as_resolved": "1.45 J/m²"}, "contact potential": {"bar": "missed, with an error in a change of 0.41 eV, against a bar of 0.30 and 0.82 for predicting no change", "least_change_taken_as_resolved": "0.45 eV"}}}, "known_limit": "Where our DFT code holds a lanthanide's 4f shell in the core, it uses pslibrary's PAW files with an added f projector. That projector was set by agreement with VASP, so a repeat in VASP isn't wholly independent.", "warnings": ["The 4f electrons of Er are held in the core, as for a trivalent atom, by pslibrary's PAW files with an added f projector that was set by agreement with VASP.", "Nothing tests how far the two crystals would react in time, or whether this interface could be grown. Other faces, endings or oxygen contents can give very different values."], "caution": "Some of these results are doubtful; see the notes after them.", "substrate": {"formula": "ErAs", "space_group": "Fm-3m", "lattice_lengths_A": [5.739, 5.739, 5.739], "face": "(100)", "cells_in_the_ending": 1, "outer_planes_before_relaxing": "ErAs, ErAs at 2.9 Å", "on_the_relaxed_bare_face": "each element's outermost atom lies at a depth of 0.0 Å for As and 0.2 Å for Er", "bare_work_function_eV": 4.09}, "film": {"formula": "VP", "space_group": "P6_3/mmc", "lattice_lengths_A": [3.137, 3.137, 6.195], "face": "(10-10)", "cells_in_the_ending": 1, "outer_planes_before_relaxing": "P, V₂ at 0.9 Å, P at 1.8 Å, P at 2.7 Å", "on_the_relaxed_bare_face": "each element's outermost atom lies at a depth of 0.0 Å for P and 0.9 Å for V", "note": "The lattice lengths are the unstrained crystal's, and the bare levels the strained film's.", "bare_work_function_eV": 4.83}, "fit": "4 cells of VP(10-10) on 5 of ErAs(100), with [2-423] along [01-3], in 82.3 Å² and 130 atoms; the film is strained by +3.6% and +2.2% in the plane and −2.8% along its normal", "values": {"work_of_separation_J_per_m2": 1.04, "shortest_distance_across_A": 2.33, "contact_potential_eV": 0.74}, "standard_errors": {}, "definitions": {"work_of_separation_J_per_m2": "The energy to part the interface into two relaxed slabs, with the film still strained.", "shortest_distance_across_A": "The shortest distance between an atom of the substrate and one of the film.", "contact_potential_eV": "The film's work function less the substrate's, on the bare faces that join."}, "search": ["the learned potential PET-MAD, with D3's dispersion, relaxed 32 placings, and has a work of separation of 1.09 J/m² for this one", "ErAs ends, before relaxing and in one cell of its face, in ErAs, ErAs at 2.9 Å", "VP ends, before relaxing and in one cell of its face, in P, V₂ at 0.9 Å, P at 1.8 Å, P at 2.7 Å", "the potential has no spin, and was given Y in place of Er"], "other_endings": [], "bonding": "shortest distance across 2.33 Å (P–As, the film's atom first); contacts within 1.17 times their covalent radii and 0.7 Å of both atoms' shortest: P–As 2.4 per nm² at 2.33–2.51 Å, P–Er 4.9 per nm² at 2.60–3.20 Å, V–As 6.1 per nm² at 2.85–3.11 Å, V–Er 6.1 per nm² at 3.08–3.90 Å", "structure": {"cell_A": [[4.058, 8.116, 0.0], [-8.116, 4.058, 0.0], [0.0, 0.0, 40.32]], "symbols": "Er As Er As Er As Er As Er As Er As Er As Er As Er As Er As Er As Er As Er As Er As Er As Er As Er As Er As Er As Er As Er As Er As Er As Er As Er As P V V P P V V P P V V P P V V P P V V P P V V P P V V P P V V P P V V P P V V P P V V P P V V P P V V P P V V P P V V P P V V P P V V P P V V P P V V P P V V P", "substrate_atoms": 50, "positions_from_the_learned_potential_A": [[-4.06, 4.06, 7.35], [-2.03, 6.09, 7.2], [-2.03, 6.09, 10.15], [-4.06, 4.06, 10.18], [-4.06, 4.06, 13.07], [-2.03, 6.09, 13.07], [-2.0, 6.1, 16.01], [-4.06, 4.06, 15.92], [-4.14, 4.07, 18.71], [-1.99, 6.2, 18.86], [-4.06, 8.12, 7.35], [-2.03, 10.15, 7.2], [-2.03, 10.15, 10.15], [-4.06, 8.12, 10.18], [-4.06, 8.12, 13.07], [-2.03, 10.14, 13.07], [-2.03, 10.12, 16.0], [-4.08, 8.12, 15.93], [-4.09, 8.14, 18.73], [-2.08, 10.15, 18.97], [-0.0, 0.0, 7.35], [-6.09, 6.09, 7.2], [-6.09, 6.09, 10.15], [-0.0, 0.0, 10.18], [0.0, 0.0, 13.07], [-6.09, 6.09, 13.07], [-6.1, 6.08, 16.03], [-4.06, 12.15, 15.94], [-0.02, 0.02, 18.76], [-6.1, 6.03, 19.1], [-0.0, 4.06, 7.35], [2.03, 6.09, 7.2], [2.03, 6.09, 10.15], [-0.0, 4.06, 10.18], [0.0, 4.06, 13.07], [2.03, 6.09, 13.07], [2.0, 6.09, 15.97], [0.01, 4.06, 16.08], [-0.12, 4.05, 19.05], [1.93, 6.12, 19.27], [-0.0, 8.12, 7.35], [-2.03, 2.03, 7.2], [-2.03, 2.03, 10.15], [-0.0, 8.12, 10.18], [0.0, 8.12, 13.07], [-2.03, 2.03, 13.07], [-2.01, 2.02, 15.88], [0.01, 8.12, 16.03], [-0.08, 8.23, 19.02], [-2.08, 2.03, 18.61], [-0.69, 8.65, 33.12], [-2.6, 9.7, 32.11], [-3.86, 2.52, 32.11], [-1.71, 1.55, 31.53], [-1.2, 10.17, 30.37], [-2.25, 8.13, 29.6], [0.86, 9.16, 29.6], [2.86, 8.14, 28.76], [-0.7, 8.65, 27.84], [-2.72, 9.66, 26.98], [-3.74, 2.56, 26.98], [-1.71, 1.55, 26.13], [-1.21, 10.16, 25.2], [-2.19, 8.14, 24.34], [0.79, 9.12, 24.36], [2.86, 8.15, 23.55], [-0.64, 8.59, 22.43], [-2.69, 9.63, 21.68], [-3.69, 2.58, 21.96], [-1.69, 1.62, 20.86], [0.32, 5.6, 33.12], [-1.58, 6.66, 32.11], [1.21, 7.59, 32.11], [-4.75, 10.68, 31.53], [-0.19, 7.12, 30.37], [-1.23, 5.09, 29.6], [1.87, 6.12, 29.6], [-4.25, 9.15, 28.76], [0.32, 5.6, 27.84], [-1.71, 6.62, 26.98], [1.33, 7.63, 26.98], [-4.75, 10.68, 26.13], [-0.19, 7.12, 25.21], [-1.2, 5.12, 24.39], [1.84, 6.11, 24.35], [-4.21, 9.17, 23.52], [0.29, 5.61, 22.53], [-1.77, 6.56, 21.71], [1.45, 7.56, 21.8], [-4.64, 10.73, 21.11], [-6.78, 6.62, 33.12], [-0.57, 3.62, 32.11], [2.22, 4.55, 32.11], [-3.74, 7.63, 31.53], [0.83, 4.08, 30.37], [-0.22, 2.04, 29.6], [-5.23, 7.14, 29.6], [-3.23, 6.11, 28.76], [-6.78, 6.62, 27.84], [-0.7, 3.58, 26.98], [-5.77, 8.65, 26.98], [-3.74, 7.63, 26.13], [0.84, 4.09, 25.21], [-0.17, 2.06, 24.4], [-5.26, 7.13, 24.37], [-3.22, 6.09, 23.51], [-6.79, 6.68, 22.56], [-0.8, 3.56, 22.03], [-5.74, 8.76, 21.81], [-3.78, 7.64, 21.29], [-5.77, 3.58, 33.12], [-7.67, 4.63, 32.11], [-4.88, 5.56, 32.11], [-2.72, 4.59, 31.53], [-6.28, 5.1, 30.37], [-3.26, 11.17, 29.6], [-4.22, 4.09, 29.6], [-2.22, 3.07, 28.76], [-5.77, 3.57, 27.84], [-7.8, 4.59, 26.98], [-4.75, 5.6, 26.98], [-2.73, 4.59, 26.13], [-6.27, 5.1, 25.21], [-3.21, 11.19, 24.37], [-4.28, 4.09, 24.38], [-2.25, 3.05, 23.67], [-5.77, 3.6, 22.5], [0.27, 0.63, 21.87], [-4.74, 5.63, 21.77], [-2.68, 4.48, 20.96]], "relaxed_positions_A": [[-4.06, 4.06, 7.35], [-2.03, 6.09, 7.2], [-2.03, 6.09, 10.15], [-4.06, 4.06, 10.18], [-4.06, 4.06, 13.07], [-2.03, 6.09, 13.07], [-2.01, 6.09, 15.96], [-4.06, 4.06, 15.89], [-4.15, 4.11, 18.65], [-2.0, 6.2, 18.79], [-4.06, 8.12, 7.35], [-2.03, 10.15, 7.2], [-2.03, 10.15, 10.15], [-4.06, 8.12, 10.18], [-4.06, 8.12, 13.07], [-2.03, 10.14, 13.07], [-2.03, 10.13, 15.95], [-4.09, 8.12, 15.9], [-4.1, 8.16, 18.67], [-2.06, 10.18, 18.9], [-0.0, 0.0, 7.35], [-6.09, 6.09, 7.2], [-6.09, 6.09, 10.15], [-0.0, 0.0, 10.18], [0.0, 0.0, 13.07], [-6.09, 6.09, 13.07], [-6.1, 6.1, 15.96], [-4.07, 12.16, 15.91], [-0.03, 0.02, 18.69], [-6.14, 6.04, 19.0], [-0.0, 4.06, 7.35], [2.03, 6.09, 7.2], [2.03, 6.09, 10.15], [-0.0, 4.06, 10.18], [0.0, 4.06, 13.07], [2.03, 6.09, 13.07], [2.0, 6.1, 15.91], [0.01, 4.06, 16.03], [-0.15, 4.07, 18.98], [1.93, 6.13, 19.15], [-0.0, 8.12, 7.35], [-2.03, 2.03, 7.2], [-2.03, 2.03, 10.15], [-0.0, 8.12, 10.18], [0.0, 8.12, 13.07], [-2.03, 2.03, 13.07], [-2.02, 2.02, 15.86], [0.01, 8.11, 15.98], [-0.1, 8.22, 18.92], [-2.13, 2.03, 18.61], [-0.68, 8.66, 33.09], [-2.59, 9.71, 32.08], [-3.85, 2.53, 32.08], [-1.7, 1.56, 31.5], [-1.19, 10.18, 30.34], [-2.24, 8.14, 29.57], [0.87, 9.18, 29.57], [2.86, 8.15, 28.73], [-0.69, 8.66, 27.81], [-2.72, 9.67, 26.95], [-3.73, 2.57, 26.95], [-1.7, 1.56, 26.1], [-1.21, 10.17, 25.17], [-2.19, 8.15, 24.31], [0.81, 9.14, 24.32], [2.87, 8.17, 23.5], [-0.65, 8.61, 22.4], [-2.7, 9.66, 21.63], [-3.68, 2.58, 21.89], [-1.65, 1.61, 20.85], [0.33, 5.62, 33.09], [-1.57, 6.67, 32.08], [1.22, 7.6, 32.08], [-4.74, 10.69, 31.5], [-0.18, 7.13, 30.34], [-1.22, 5.1, 29.57], [1.88, 6.13, 29.57], [-4.24, 9.16, 28.73], [0.33, 5.61, 27.81], [-1.7, 6.63, 26.95], [1.34, 7.64, 26.95], [-4.74, 10.69, 26.1], [-0.18, 7.13, 25.17], [-1.18, 5.12, 24.36], [1.85, 6.13, 24.33], [-4.22, 9.17, 23.51], [0.31, 5.62, 22.48], [-1.76, 6.57, 21.68], [1.43, 7.59, 21.76], [-4.66, 10.74, 21.07], [-6.77, 6.63, 33.09], [-0.56, 3.63, 32.08], [2.23, 4.56, 32.08], [-3.73, 7.64, 31.5], [0.84, 4.09, 30.34], [-0.21, 2.05, 29.57], [-5.22, 7.15, 29.57], [-3.22, 6.12, 28.73], [-6.77, 6.63, 27.81], [-0.69, 3.59, 26.95], [-5.76, 8.66, 26.95], [-3.73, 7.64, 26.1], [0.85, 4.1, 25.18], [-0.16, 2.06, 24.37], [-5.25, 7.13, 24.34], [-3.21, 6.1, 23.49], [-6.77, 6.67, 22.52], [-0.75, 3.55, 21.95], [-5.74, 8.72, 21.8], [-3.76, 7.64, 21.2], [-5.76, 3.59, 33.09], [-7.66, 4.64, 32.08], [-4.87, 5.57, 32.08], [-2.71, 4.6, 31.5], [-6.27, 5.11, 30.34], [-3.25, 11.18, 29.57], [-4.21, 4.1, 29.57], [-2.21, 3.08, 28.73], [-5.76, 3.59, 27.81], [-7.79, 4.6, 26.95], [-4.74, 5.61, 26.95], [-2.72, 4.6, 26.1], [-6.27, 5.11, 25.18], [-3.21, 11.2, 24.33], [-4.26, 4.08, 24.34], [-2.23, 3.07, 23.59], [-5.75, 3.6, 22.47], [0.31, 0.61, 21.77], [-4.74, 5.64, 21.75], [-2.67, 4.49, 20.9]], "largest_force_eV_per_A": 0.034}, "notes_on_the_results": {"warnings": ["ErAs has few states at its Fermi level, which its faces, strain or doping can therefore move, and it's calculated without spin–orbit coupling."]}, "run_times": ["structure search with the learned potential PET-MAD and D3 (130 atoms): 175 s on 16 vCPUs (AMD EPYC).", "r²SCAN+rVV10 relaxation of a slab in our DFT code, 3 runs (50 to 130 atoms): 82 to 183 s each on 16 vCPUs (AMD EPYC, Intel Xeon).", "r²SCAN+rVV10 single point of a slab in our DFT code (130 atoms): 276 s on 60 vCPUs (AMD EPYC).", "r²SCAN+rVV10 single point of a slab in our DFT code, 2 runs (50 to 80 atoms): 138 to 183 s each on 16 vCPUs (AMD EPYC)."]}